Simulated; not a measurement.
{"formula": "PbNp2Br8", "space_group": "C2/m", "property": "band gap", "method": {"name": "HSE06, without phonons or spin–orbit coupling", "program": "dft", "known_error": "We have no test on such magnets, and in our tests on four magnetic dioxides of actinides HSE06 missed the measured gap by 0.3 eV on average."}, "notes": ["The least direct gap is taken within one spin.", "HSE06's band edges were sought on its k-mesh, at points where the ground state's bands lie at or near their edges, and where its own levels pointed to a narrower gap. So a place that symmetry doesn't fix is usually taken from those bands, and is only rough.", "Spin–orbit coupling, which is left out, splits a partly filled f shell, and may change this gap markedly.", "Coordinates of k are in the reciprocal axes of the conventional cell.", "The remaining notes are on the crystal's structure and ground state.", "A partly filled 5f shell has several states in r²SCAN, and a calculation can end in one that is up to 0.1 eV per atom above the lowest, with another gap and another ranking of the magnetic orders.", "The ground state's moments on neptunium are the spins alone, without the orbital moments that spin–orbit coupling brings. The real moments on neptunium, and their order, may be quite different, or they may vanish.", "r²SCAN puts the filled 5f levels of neptunium too high and the empty ones too low, so the real gap may be much wider than r²SCAN's, as it was by 1.5 to 2 eV in our tests of three dioxides.", "r²SCAN+rVV10 can choose the wrong magnetic order, or give one to a crystal that really has none."], "caution": "The crystal's structure or ground state is in some doubt; see the notes after the results.", "structure": {"cell": {"a": 21.698, "b": 4.194, "c": 7.725, "beta": 90.57}, "sites": [["Pb", "2a", 0, 0, 0], ["Np", "4i", 0.339, 0, 0.6653], ["Br", "4i", 0.1107, 0, 0.5527], ["Br", "4i", 0.1407, 0, 0.0484], ["Br", "4i", 0.2636, 0, 0.3168], ["Br", "4i", 0.48, 0, 0.7306]], "relaxed_in": "r²SCAN+rVV10", "starting_structure": "a calculated one from the Alexandria database"}, "values": {"band_gap_eV": 3.08, "gap_type": "indirect", "valence_top_at": "near k = (0.83, 0.08, 0.44)", "conduction_bottom_at": "Γ", "least_direct_gap_eV": 3.12, "least_direct_gap_at": "Γ", "band_gap_with_spin_orbit_eV": null}, "ground_state": {"method": "r²SCAN+rVV10", "program": "dft", "energy_above_hull_meV_per_atom": 43, "band_gap_eV": 1.76, "band_gap_with_spin_orbit_eV": 1.42, "magnetic_order": "ferromagnetic", "kind_of_order_is_decided_in_this_method": false}, "notes_on_the_results": {"notes": ["Both edges belong to the majority spin.", "HSE06 with spin–orbit coupling isn't set up here for magnets. The change that the coupling makes in r²SCAN+rVV10 would leave a gap of 2.74 eV, but what it does to this partly filled shell there needn't hold in HSE06.", "The remaining notes are on the crystal's structure and ground state.", "The magnetic order is undecided, since the lowest states are too close to rank with confidence.", "The gap depends on the order: in r²SCAN+rVV10 and on the same k-points, another state, with opposed spins and no net moment, has a gap that is 0.05 eV wider."]}, "run_times": {"this_property": ["HSE06 single point with band energies, 2 runs (11 atoms, 25 k-points, bands at 6 k-points, spin-polarised): 5.4 to 8.7 min each on 16 vCPUs (Intel Xeon).", "PBEsol+U single point, 2 runs (11 atoms, 10 k-points, spin-polarised): 13 to 75 s each on 4 vCPUs (Intel Xeon).", "PBEsol+U search for the lowest filling of the orbitals (11 atoms, 10 k-points, spin-polarised, light settings): 58 s on 4 vCPUs (Intel Xeon).", "Together these used 3.9 vCPU-hours."]}}